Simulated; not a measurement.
{"formula": "CuZrNS", "space_group": "R-3m", "property": "infrared spectrum", "method": {"name": "r²SCAN, from the harmonic vibrations at Γ and the Born charges", "program": "dft", "known_error": "In our tests of r²SCAN on 200 measured infrared and Raman lines of 41 crystals, half of the frequencies were within 1.6% and nine in ten within 7%, soft ones worst, but no intensity was compared with a measurement."}, "notes": ["By symmetry, the optical modes are 4A1g + 4Eg, seen in Raman spectra alone; and 3A2u + 3Eu, seen in infrared spectra alone.", "Only a few kinds of bond are examined in naming a mode's motion, so it may also stretch others.", "The lines are at their harmonic, transverse frequencies. Stability away from Γ wasn't calculated. Intensities are areas, averaged over directions and for a mole of the formula as it's written. A relative one has the largest as 100, and is null where symmetry forbids the line. Brackets give the direction of the field that is absorbed. Only the main shares of the kinetic energy are given.", "The remaining notes are on the crystal's structure and ground state.", "r²SCAN puts Cu's and Ag's filled d levels too high, so such a compound's gap is typically 0.6 to 1.1 eV too narrow, and can close."], "structure": {"cell": {"a": 3.666, "c": 29.365}, "sites": [["Cu", "6c", 0, 0, 0.1913], ["Zr", "6c", 0, 0, 0.3773], ["N", "6c", 0, 0, 0.304], ["S", "6c", 0, 0, 0.1091]], "relaxed_in": "r²SCAN", "starting_structure": "a calculated one from the Alexandria database"}, "values": {"infrared_active_lines": 6, "strongest_line_cm-1": 474, "its_intensity_km_per_mol": 2625, "total_intensity_km_per_mol": 4547, "highest_polar_longitudinal_frequency_cm-1": 654, "lines": [{"frequency_cm-1": 87, "symmetry": "Eu (⊥ c)", "relative_intensity": 1, "raman_active": false, "kinetic_energy": "Cu 51%, Zr 40%"}, {"frequency_cm-1": 111, "symmetry": "Eg", "relative_intensity": null, "raman_active": true, "kinetic_energy": "Cu 73%, S 23%"}, {"frequency_cm-1": 128, "symmetry": "A2u (∥ c)", "relative_intensity": 0, "raman_active": false, "kinetic_energy": "Cu 65%, Zr 30%"}, {"frequency_cm-1": 136, "symmetry": "A1g", "relative_intensity": null, "raman_active": true, "kinetic_energy": "Cu 99%"}, {"frequency_cm-1": 158, "symmetry": "Eg", "relative_intensity": null, "raman_active": true, "kinetic_energy": "Zr 91%"}, {"frequency_cm-1": 196, "symmetry": "Eu (⊥ c)", "relative_intensity": 17, "raman_active": false, "kinetic_energy": "S 79%, Cu 17%"}, {"frequency_cm-1": 226, "symmetry": "A2u (∥ c)", "relative_intensity": 18, "raman_active": false, "kinetic_energy": "S 81%, Zr 16%"}, {"frequency_cm-1": 229, "symmetry": "Eg", "relative_intensity": null, "raman_active": true, "kinetic_energy": "S 77%, Cu 20%"}, {"frequency_cm-1": 244, "symmetry": "A1g", "relative_intensity": null, "raman_active": true, "kinetic_energy": "Zr 73%, S 27%"}, {"frequency_cm-1": 331, "symmetry": "A1g", "relative_intensity": null, "raman_active": true, "kinetic_energy": "S 73%, Zr 27%"}, {"frequency_cm-1": 474, "symmetry": "Eu (⊥ c)", "relative_intensity": 100, "raman_active": false, "kinetic_energy": "N 89%", "motion": "stretches Zr–N"}, {"frequency_cm-1": 559, "symmetry": "Eg", "relative_intensity": null, "raman_active": true, "kinetic_energy": "N 97%", "motion": "stretches Zr–N"}, {"frequency_cm-1": 577, "symmetry": "A1g", "relative_intensity": null, "raman_active": true, "kinetic_energy": "N 99%", "motion": "stretches Zr–N"}, {"frequency_cm-1": 578, "symmetry": "A2u (∥ c)", "relative_intensity": 37, "raman_active": false, "kinetic_energy": "N 89%", "motion": "stretches Zr–N"}]}, "ground_state": {"method": "r²SCAN", "program": "dft", "energy_above_hull_meV_per_atom": 43, "magnetic_order": "none"}, "notes_on_the_results": {"notes": ["The Born charges, as means over directions and each element's atoms, are 0.85 for Cu, 5.29 for Zr, −3.88 for N and −2.26 for S."]}, "run_times": {"this_property": ["r²SCAN DFPT Γ-point phonons, permittivity and Born charges with their ground state (8 atoms, 242 k-points, further k-points of its own for the field's response): 30 s on 16 vCPUs (Intel Xeon)."]}}